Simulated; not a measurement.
{"formula": "CrTa2O6", "space_group": "P2_1/c", "property": "Bader charges", "method": {"name": "r²SCAN+U (U = 1 eV on Cr), with Bader's analysis of the density", "program": "our DFT code", "known_error": "In our tests on over 100 crystals, our DFT code's and VASP's mean charges of an element differed by 0.01 e in the median, and by about 0.3 e at most, in perchlorates, where our DFT code's match a calculation with all the electrons."}, "notes": ["A Bader charge is not an oxidation state: in a salt it's usually smaller, and in an alloy it also counts how the atoms share the space.", "Our own script averages the atoms' charges, and gives any maximum of the density on a bond between two like atoms of a non-metal or metalloid to those atoms.", "The values leave out spin–orbit coupling.", "The remaining notes are on the crystal's structure and ground state.", "In our tests on oxides, the gap in r²SCAN with a U missed measured ones by 0.5 eV on average, and was about as often too wide as too narrow.", "r²SCAN+U can choose the wrong magnetic order, or give one to a crystal that really has none.", "With a U, an order of the d orbitals can distort a crystal far more than it really does."], "caution": "The crystal's structure or ground state is in some doubt; see the notes after the results.", "structure": {"cell": {"a": 4.748, "b": 4.756, "c": 10.318, "beta": 116.14}, "sites": [["Cr", "2a", 0, 0, 0], ["Ta", "4e", 0.3322, 0.0163, 0.3326], ["O", "4e", 0.0266, 0.1867, 0.8264], ["O", "4e", 0.3103, 0.6893, 0.9989], ["O", "4e", 0.3912, 0.226, 0.1839]], "relaxed_in": "r²SCAN+U (U = 1 eV on Cr)", "starting_structure": "a calculated one from the Materials Project"}, "values": {"mean_charges_e": {"Cr": 1.62, "Ta": 3.03, "O": -1.28}, "mean_basin_volumes_Å3": {"Cr": 9.6, "Ta": 9.1, "O": 12.8}}, "ground_state": {"method": "r²SCAN+U", "program": "our DFT code", "energy_above_hull_meV_per_atom": 22, "magnetic_order": "antiferromagnetic"}, "notes_on_the_results": {"notes": ["The remaining notes are on the crystal's structure and ground state.", "The crystal's relaxation began in space group C2/m with 18 atoms in the primitive cell, and didn't keep that symmetry.", "The lowest calculated mixture of competing phases rests on the fitted energy of Cr, with which that metal's compounds are usually off by 0.1 eV for each of its atoms, and seldom by over 0.3. Alloys and other metal-rich compounds of Cr are left out in r²SCAN+U, and one of them might lower the mixture."]}, "run_times": {"this_property": ["Our DFT code, r²SCAN+U single point with Bader charges (36 atoms, 120 k-points, spin-polarised): 3.0 min on 16 vCPUs (Intel Xeon)."]}}